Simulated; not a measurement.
{"formula": "ZrVFe", "space_group": "Imma", "property": "orbital make-up of the electronic states", "method": {"name": "r²SCAN, with Löwdin's projections of the states", "program": "our DFT code", "known_error": "In our tests on 61 crystals, our DFT code and VASP agreed within 0.05 eV on a centre and 1 point on a share nine times in ten, but another choice of orbitals often changes a share by 10 to 60% of itself, and typically moves a centre by 0.1 eV, or by 0.3 for an early metal's d and 0.7 for a metal's p."}, "notes": ["Our DFT code projects the states on free atoms' orbitals, made orthogonal by Löwdin's method, and our own script averages over energy, so counts and shares are approximate.", "A shell's centre is the mean energy of the middle 80% of its filled states, over all its element's atoms, and its marks are the means around their 10% and 90% points. Its count includes its share of the bonds, so a formally empty shell has one too.", "Energies are from the Fermi level, and states are counted down to −12 eV, or −17 for Zr 4d and V 3d. A shell may have gaps between its marks, so its centre is a mean and needn't be a level. Weight in a distant band can pull a mark far out, and the centre too.", "Densities of states are of both spins, and are converged to about 5%, except beside narrow peaks and in dips. Those at the Fermi level are averaged over about 0.1 eV, so beside a steep edge they take in its tail.", "The rest of the states lies in shells that aren't named, such as most elements' outer s, or in no orbital, as between the atoms. Most metals' empty p shells aren't projected on, so their neighbours' counts and shares take in part of that weight.", "The remaining notes are on the crystal's structure and ground state.", "r²SCAN can give a metal moments that are too large, or that the real one lacks, and can choose the wrong order."], "caution": "The crystal's structure or ground state is in some doubt; see the notes after the results.", "values": {"filled_shells": {"Zr 4d": {"electrons_per_atom": 3.2, "centre_eV": -1.83, "lower_mark_eV": -3.8, "upper_mark_eV": -0.5}, "V 3d": {"electrons_per_atom": 3.9, "centre_eV": -1.74, "lower_mark_eV": -3.5, "upper_mark_eV": -0.5}, "Fe 3d": {"electrons_per_atom": 6.7, "centre_eV": -2.58, "lower_mark_eV": -3.8, "upper_mark_eV": -1.0}}, "states_at_the_fermi_level_per_eV_per_atom": 0.69, "mean_states_per_eV_per_atom_in_ranges_from_the_fermi_level": {"−1.5 to 0 eV": 1.24, "−0.3 to 0 eV": 0.79, "0 to 0.3 eV": 0.69, "0 to 1.5 eV": 1.27}, "shares_at_the_fermi_level_percent": {"V 3d": 34, "Zr 4d": 31, "Fe 3d": 22, "the rest": 13}, "states_at_the_fermi_level_per_eV_per_atom_of_its_element": {"Zr 4d": 0.63, "V 3d": 0.71, "Fe 3d": 0.46}}, "structure": {"cell": {"a": 5.201, "b": 5.107, "c": 7.137}, "sites": [["Zr", "4e", 0, 0.25, 0.6272], ["V", "4c", 0.25, 0.25, 0.25], ["Fe", "4a", 0, 0, 0]], "relaxed_in": "r²SCAN", "starting_structure": "a calculated one from the Alexandria database"}, "ground_state": {"method": "r²SCAN", "program": "our DFT code", "energy_above_hull_meV_per_atom": 0, "magnetic_order": "ferrimagnetic", "kind_of_order_is_decided_in_this_method": false}, "notes_on_the_results": {"notes": ["Within 1.5 eV of the Fermi level the density of states, per eV and atom and averaged over about 0.1 eV, is highest (1.96) at −1.25 eV. It stays above half of that from −1.93 to −0.73 eV, which reaches beyond those 1.5 eV. Within 1.5 eV of the Fermi level it is lowest (0.66) at +0.10 eV.", "The remaining notes are on the crystal's structure and ground state.", "The magnetic order is undecided, since the lowest states are too close to rank with confidence."]}, "run_times": {"this_property": ["Our DFT code, r²SCAN single point with density of states (6 atoms, 10×10×10 k-mesh, 18×18×18 k-mesh for the density of states, spin-polarised): 70 s on 16 vCPUs (AMD EPYC)."]}}